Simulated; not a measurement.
{"formula": "Au2GaAl3", "space_group": "P-4m2", "property": "Mössbauer parameters", "of": {"nucleus": "197Au"}, "method": {"name": "r²SCAN", "program": "dft", "known_error": "Those of linear gold(I) were 11 to 38% too small, and those of square-planar gold(III) up to 1.9 mm/s off, most of all where the measured one is near zero."}, "notes": ["Spin–orbit coupling is left out, which can move the gradients at and beside Au. In our tests it moved some heavy elements' by next to nothing, and Bi's in Bi₂Se₃ by over half.", "The line was fitted to shifts from −1.47 to +2.45 mm/s, so one outside that range may be further off."], "structure": {"cell": {"a": 4.258, "c": 6.007}, "sites": [["Au", "2g", 0, 0.5, 0.2547], ["Ga", "1a", 0, 0, 0], ["Al", "1b", 0.5, 0.5, 0], ["Al", "1c", 0.5, 0.5, 0.5], ["Al", "1d", 0, 0, 0.5]], "relaxed_in": "r²SCAN", "starting_structure": "a calculated one from the Open Quantum Materials Database"}, "values": {"sites": {"Au": {"isomer_shift_mm_per_s": null, "quadrupole_splitting_mm_per_s": -0.26}}}, "ground_state": {"method": "r²SCAN", "program": "dft", "energy_above_hull_meV_per_atom": 5, "magnetic_order": "none"}, "notes_on_the_results": {"notes": ["The parameters are for atoms at rest. Velocities are for the γ ray of 77.3 keV. The splitting has the sign of eQVzz, for the ground level's tabulated quadrupole moment Q of +547 mb (Stone, IAEA, INDC(NDS)-0833, 2021).", "At Au the isomer shift comes out as +5.45 mm/s.", "At Au, a coarser mesh of k-points changes the quadrupole splitting by 0.10 mm/s.", "So its gradient, in 10²¹ V/m², isn't given as a value: Vzz = −2.36 at right angles to c and η = 0.53.", "By Löwdin's projections in the DFT code, Au's d orbitals hold 9.49 electrons, and dxy + dx²−y² − (dxz + dyz)/2 − dz² is 0.00, with z along the axis of Vzz. These counts move charge from anions to cations, so they compare only between sites with like neighbours, and to about 0.03 electron. A positive imbalance makes Vzz more positive, but uneven p orbitals, which aren't counted, often outweigh it.", "The isomer shift is against a source in Pt, from the density at the nucleus by a straight line that is fitted to the measured shifts of 12 sites. It misses those by nearly a fifth of their range, so the shift isn't given as a value."]}, "run_times": {"this_property": ["r²SCAN single point with electric field gradients (6 atoms, 3,528 k-points): 61 s on 4 vCPUs (Intel Xeon).", "r²SCAN single point with electric field gradients on a coarser k-mesh as a check (6 atoms, 1,694 k-points): 25 s on 4 vCPUs (Intel Xeon).", "r²SCAN single point (6 atoms, 810 k-points): 17 s on 4 vCPUs (AMD EPYC).", "Together these used 6.9 vCPU-minutes."]}}